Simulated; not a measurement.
{"formula": "AgCuCdSiS4", "space_group": "I-4", "property": "point defect", "of": {"defect": "Ho on Cd's site"}, "method": {"name": "DD-RSH-CAM supercell at one k-point, with the atoms held where r²SCAN left them after a search in PBEsol, and corrected for its size, with the 4f electrons of Ho held in the core, as many as Ho³⁺ has", "program": "VASP 6.6.1, with our DFT code for the band gap and the permittivities, and pydefect 0.10.1 for the correction", "known_error": "This sort of defect wasn't checked systematically, but donors' levels deeper than 0.1 eV were 0.4 eV from measured ones on average, and anion vacancies' 0.2 eV; any level at which the 4f shell of Ho gains or loses an electron is missing, and so is any charge that needs one."}, "notes": ["Charges from +1 to −1 were calculated, in a supercell of 48 atoms whose images lie 10.3 Å apart. There, at one mean-value k-point, away from Γ, VASP relaxed ten defect structures with PBEsol, and then, with r²SCAN, the best at each charge that the defect held. A relaxation stops, often at its first step in the second functional, once it is predicted to gain under 4 meV more in the first or 8 meV in the second, and that gain is counted. One that runs out of steps may have up to 50 meV left. The size correction (after Kumagai and Oba) uses a static permittivity of 8.5 to 9.9 by axis.", "Only the nearest neighbours are listed, so longer bonds may be left out.", "The remaining notes are on the crystal's structure and ground state.", "r²SCAN puts Cu's and Ag's filled d levels too high, so such a compound's gap is typically 0.6 to 1.1 eV too narrow, and can close."], "structure": {"cell": {"a": 5.555, "c": 10.663}, "sites": [["Ag", "2a", 0, 0, 0], ["Cu", "2b", 0, 0, 0.5], ["Cd", "2c", 0, 0.5, 0.25], ["Si", "2d", 0, 0.5, 0.75], ["S", "8g", 0.1992, 0.2644, 0.6291]], "relaxed_in": "r²SCAN", "starting_structure": "a calculated one from the Open Quantum Materials Database"}, "values": {"host_band_gap_eV": 2.72, "stable_charges": [1, 0], "transition_levels": [{"charges": "+1/0", "above_valence_band_eV": 2.64, "below_conduction_band_eV": 0.07}]}, "ground_state": {"method": "r²SCAN", "program": "our DFT code", "energy_above_hull_meV_per_atom": 11, "magnetic_order": "none"}, "notes_on_the_results": {"notes": ["VASP then ran DD-RSH-CAM on three of the defect's structures and on the perfect cell, with the atoms held. Those are the states that were stable in r²SCAN or might become so, and the hybrid hasn't tested any other charge. The valence-band top is the perfect cell's highest level, moved by r²SCAN's step from its k-point to the true top, and the gap of 2.7 eV is DD-RSH-CAM's by our DFT code. DD-RSH-CAM's share of exact exchange falls from 100% at short range to 16% at long range, which is the inverse of the crystal's electronic permittivity, and is half way between at 0.4 Å. In our tests DD-RSH-CAM gives Cu₂O its measured gap, but makes those of CuCl, CuBr and CuI 0.5 to 0.8 eV too wide.", "As the Fermi level rises through the gap, the defect's charge goes from +1 to 0. (+1/0) lies 2.64 eV above the valence-band top and 0.07 eV below the conduction-band bottom. No negative state was found to be stable in the gap (though the crossing (0/−1) lies only 0.45 eV inside the conduction band).", "Counting from the valence-band top, the study from r²SCAN's energies, in HSE06's gap of 2.1 eV, has (+1/0) shallow, about 0.034 eV from the conduction-band bottom by a hydrogen-like model.", "At a charge of +1, it has 4 S at 2.63 Å, where Cd had 4 S at 2.57 Å. At a charge of 0, with one unpaired electron and 66% of the atoms' spin on one Ho, it has 4 S at 2.63 Å, where Cd had 4 S at 2.57 Å.", "The 4f electrons of Ho are held in the core, so any band edge, level or trapping that they would bring is left out. At a charge of −1 the extra electrons spread widely from each of the search's usual starting structures that settled in PBEsol, whose conduction band lies too low. So three distorted starting structures were relaxed again at a k-point where that band lies 0.45 eV higher. The lowest structure that kept those electrons localised was relaxed in r²SCAN at the usual k-point, and kept them there too."]}, "run_times": {"this_property": ["Our DFT code, r²SCAN DFPT permittivity and Born charges with their ground state (8 atoms, 128 k-points, further k-points of its own for the field's response): 30 s on 16 vCPUs (AMD EPYC).", "Our DFT code, RPA@r²SCAN dielectric matrix at one q-point with its ground state (8 atoms, 4 k-points, 686 empty bands, 150 eV screening cutoff): 12 s on 16 vCPUs (AMD EPYC).", "Our DFT code, DD-RSH-CAM single point (8 atoms, 5×5×5 k-mesh): 64 s on 16 vCPUs (AMD EPYC).", "Our DFT code, DD-RSH-CAM's screened stand-in single point with band energies (8 atoms, 5×5×5 k-mesh, bands at 1 k-point): 93 s on 16 vCPUs (AMD EPYC).", "Our DFT code, r²SCAN single point (8 atoms, 4×4×4 k-mesh): 8 s on 4 vCPUs (AMD EPYC).", "Our DFT code, HSE06 single point with band energies (8 atoms, 5×5×5 k-mesh, bands at 1 k-point): 57 s on 16 vCPUs (AMD EPYC).", "Our DFT code, r²SCAN single point with band energies (8 atoms, 128 k-points, bands at 4 k-points): 10 s on 4 vCPUs (AMD EPYC).", "Our DFT code, r²SCAN DFPT Γ-point phonons, permittivity and Born charges with their ground state (8 atoms, 128 k-points, further k-points of its own for the field's response): 43 s on 16 vCPUs (AMD EPYC).", "pydefect, finite-size charge corrections, 14 runs: 2 to 3 s each on 4 vCPUs (AMD EPYC), summing to 37 s.", "Its runs, timed or not, include those on the perfect crystal, and the semilocal search for the defect's structures."]}}